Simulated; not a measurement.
{"fragment": "H", "formula": "H", "covered_by": "Si*, 12 in the cell, or 8.8 a nm²", "face": "C54-TiSi₂(111)", "about": "Part of a network of reactions for the thermal atomic layer deposition of TiSi2 on itself. The slab was cut from the crystal at rev-vdW-DF2's lattice (a = 4.805, b = 8.267, c = 8.541 Å), and is 6.9 Å thick, with its lowest 42% of atoms held and Si outermost. In rev-vdW-DF2 it had the lowest surface energy of 26 endings of 9 low-index faces that aren't polar, each in its smallest cell, at chemical potentials midway between those of the film's equilibria with its two neighbouring solids. In rev-vdW-DF2's tests of this slab with Cl, CO and an adatom, a finer k-mesh than the energies' moved an energy of adsorption by up to 0.01 eV (1.1%), a wider cell (where the site was the same) by 0.006 eV (0.5%), and more held layers by 0.04 eV (3.5%), where the percentages are of those energies' mean size. The film is taken to be this form of the crystal, though it may grow in another, or be amorphous.", "method": "Plane-wave PAW DFT in our DFT code. rev-vdW-DF2 made the structures and vibrations, from starts that learned potentials proposed, and r²SCAN+rVV10, optB88-vdW and RPBE are single points on those structures. optB88-vdW is close kin to rev-vdW-DF2, so their agreement shows little. RPBE has no dispersion, so it binds large fragments too weakly, to the slab and to each other. A star marks what is adsorbed. Energies are electronic, with no zero-point energy unless they say so. PET-MAD ran with D3 dispersion. The slab is Ti24Si48, with its lowest 30 atoms held, in a cell of 1.36 nm² by 22.5 Å, with a dipole correction. Its k-mesh is 2×2 shifted for structures and 3×3 for energies, which are extrapolated from a Gaussian smearing of 0.2 eV. Each energy had a search for lower electronic states. rev-vdW-DF2's also tested for a magnet, and the other methods have spin only where it found one. In a bond or a structure the slab's atoms are marked (s) and the layer's (l), and z is from the slab's highest atom under the layer alone. Atoms count as bonded within 1.22 times the sum of their covalent radii plus 0.1 Å, and hollows of different stacking aren't told apart. Wavenumbers are with the slab held still, so by the reduced mass the stretch of a bond to one of its atoms is too low, by up to about half where that atom is much the lighter. The layer is held still too, so the stretch of a heavy atom's bond to one of its light atoms can be several times too low. The layer serves as the surface. Its atoms stay near their places in the lowest arrangement found in which all touch the slab, and none of the slab's moves by over about 1.8 Å. Each energy is taken against that layer alone. Whatever the equation names is added to the whole layer. Whether such a layer would form, or last at a process's temperature, isn't tested here.", "the_layer_alone_in_rev-vdW-DF2": {"copies_by_their_bonds": {"Si to 4 Si and 2 Ti": 6, "Si to 2 Si and 1 Ti": 6}, "contacts_of_bonding_length_between_copies": {"Si–Si": 12}, "it_rebuilds_the_face": "It moves atoms of the slab by up to about 1.2 Å."}, "known_errors": ["Against 9 binding energies of H, O and small molecules on Ru, Rh and Ir, derived from measurements, the mean absolute error was 0.33 eV (29% of the mean size) in rev-vdW-DF2, 0.49 (43%) in r²SCAN+rVV10, 0.33 (29%) in optB88-vdW and 0.29 (25%) in RPBE. In rev-vdW-DF2, all of them were too strong. RPBE's error is mostly that of NH₃ and two alkanes, which it binds too weakly or not at all. In rev-vdW-DF2, 7 differences between them of over 0.2 eV (0.61 on average) were 25% off, and 100% had the right sign. So rev-vdW-DF2 missed our pass mark (0.2 eV and 25%, with differences under 50% off and 85% right in sign). Trends between faces are barely tested. No measured case had a halogen, a precursor or a large ligand, or was on Mo or a compound.", "That check is of clean faces. Among spectators only two values were checked, water's binding among O on Ru and CO's barrier to burning among O on Rh (with 0.44 of a layer, against the measured 0.5), and the mean absolute error was 0.18 eV (20% of the mean size) in rev-vdW-DF2, 0.33 (37%) in r²SCAN+rVV10, 0.18 (21%) in optB88-vdW and 0.27 (30%) in RPBE. These are too few for a pass.", "A lower arrangement may exist. A fragment that is no step's reactant has seldom had such a start.", "Of 161 random states and tops on covered faces, a search twice as long from another seed found one lower by over 0.1 eV for 29 (18%), by 1.12 eV at most, and only a higher one for 25. It found one for 1 of the 2 that had none.", "In 14 random cases with no spin in the narrower cells, VASP's r²SCAN+rVV10 gave the saddles' heights over their two ends within 0.008 eV of this program's on average (1.0% of their mean size), and 0.04 eV at worst."], "search": "The learned potential PET-MAD relaxed 32 starts. Another learned potential relaxed the lowest again, with more starts. DFT relaxed 2 of the proposed structures.", "reaction": "0.5 H2(g) → H*", "its_energy_eV": {"covered": {"rev-vdW-DF2": -0.21, "r²SCAN+rVV10": -0.32, "optB88-vdW": -0.2, "RPBE": -0.12, "range": "0.20 eV, 94% of their mean size (0.12 eV without RPBE)", "signs": "agree"}, "clean": {"rev-vdW-DF2": -0.26, "r²SCAN+rVV10": -0.31, "optB88-vdW": -0.25, "RPBE": -0.13}}, "rise_from_the_clean_face_eV": {"rev-vdW-DF2": 0.05, "r²SCAN+rVV10": -0.01, "optB88-vdW": 0.05, "RPBE": 0.0, "range": "0.06 eV, of values near zero (0.06 eV without RPBE)", "signs": "too near zero to tell"}, "in_rev-vdW-DF2": {"bonded": "H to 1 Si", "bonded_on_the_clean_face": "H to 1 Si and 1 Ti", "bonds_to_the_slab_Å": {"H1–Si(l)": [1.5]}, "bader_charge_e": -0.59, "work_function_eV": {"the_layer_alone": 5.03, "with_it": 4.93}, "wavenumbers_cm-1": "434 527 2063", "structure_Å": "H1 0.00 0.00 2.46; Si(l) 0.10 0.05 0.97"}, "run_times": ["a search for a fragment's layers with the learned potential PET-MAD (102 atoms): 2,171 s on 16 vCPUs (AMD EPYC).", "anneals by molecular dynamics, and relaxations with a learned potential, and not DFT (84 atoms): 143 s on one shared H100.", "relaxations with a learned potential, and not DFT, 2 runs (84 to 85 atoms): 1 to 5 s each on one shared H100.", "rev-vdW-DF2 relaxation of a slab in our DFT code, 4 runs (84 to 85 atoms): 41 to 68 s each on 16 vCPUs (AMD EPYC).", "rev-vdW-DF2 single point on a slab in our DFT code, with a search for lower electronic states, 3 runs (84 to 85 atoms): 39 to 460 s each on 16 vCPUs (AMD EPYC, Intel Xeon).", "a search for a fragment's poses with the learned potential PET-MAD (85 atoms): 103 s on 16 vCPUs (AMD EPYC).", "r²SCAN+rVV10 single point on a slab in our DFT code, with a search for lower electronic states, 2 runs (84 to 85 atoms): 120 to 131 s each on 16 vCPUs (AMD EPYC).", "optB88-vdW single point on a slab in our DFT code, with a search for lower electronic states, 2 runs (84 to 85 atoms): 49 to 56 s each on 16 vCPUs (AMD EPYC, Intel Xeon).", "RPBE single point on a slab in our DFT code, with a search for lower electronic states, 2 runs (84 to 85 atoms): 34 to 39 s each on 16 vCPUs (AMD EPYC).", "rev-vdW-DF2 force constants of an adsorbate by finite differences in our DFT code (85 atoms): 171 s on 16 vCPUs (Intel Xeon)."]}